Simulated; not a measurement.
{"formula": "Ce3Pd3Bi4", "space_group": "I-43d", "property": "relaxed structure and ground state", "method": {"name": "AM05", "program": "VASP 6.6.1", "in_general": "The crystal is relaxed with density functional theory in VASP, a plane-wave PAW code, using AM05, a GGA functional, with spin. DFT starts from a learned potential's guess (PET-MAD or PET-OMat) where that lies near the starting structure, and from the starting structure too where the guess goes far. A few collinear magnetic orders are tried wherever a moment survives, and the relaxation keeps the starting symmetry unless such an order lowers it. All this is at 0 K, for perfectly ordered crystals, without zero-point energy, spin–orbit coupling, a Hubbard U or long-range dispersion forces. VASP gives the energies, forces and stresses, and our own optimiser moves the atoms and the cell, with the stress corrected for the finite cutoff.", "caveats": ["Spin–orbit coupling, which is left out, may narrow or close this gap. In our tests on 266 insulators with bismuth, pooled over methods from PBE and r²SCAN to hybrids and G₀W₀, it took 0.45 eV off the gap in the median, and up to 1.7."]}, "notes": ["Ce's 4f electrons are in the valence. Functionals often place such levels poorly, and we haven't tested AM05 on them."], "values": {"volume_Å3_per_atom": 24.22, "density_g_per_cm3": 10.8, "formation_energy_eV_per_atom": -0.779, "band_gap_eV": 0.21, "least_direct_gap_eV": 0.27, "magnetic_order": "none"}, "structure": {"cell": {"a": 9.895}, "sites": [["Ce", "12a", 0.375, 0, 0.25], ["Pd", "12b", 0.875, 0, 0.25], ["Bi", "16c", 0.0864, 0.0864, 0.0864]], "relaxed_in": "AM05", "starting_structure": "a calculated one from the Materials Project", "before_relaxation": {"space_group": "I-43d", "cell": {"a": 10.017}, "sites": [["Ce", "12a", 0.375, 0, 0.25], ["Pd", "12b", 0.875, 0, 0.25], ["Bi", "16c", 0.0849, 0.0849, 0.0849]]}}, "notes_on_the_results": {"notes": ["Relaxed Ce₃Pd₃Bi₄: space group I-43d, 20 atoms in the primitive cell, 24.22 Å³ per atom, 10.80 g/cm³", "Neighbours: Ce has 4 Pd at 3.03 Å and 8 Bi (4 at 3.39 and 4 at 3.46 Å). Pd has 4 Bi at 2.78 Å and 4 Ce at 3.03 Å. Bi has 3 Pd at 2.78 Å and 6 Ce (3 at 3.39 and 3 at 3.46 Å). The shortest Bi–Bi distance is 3.66 Å.", "Formation energy: −0.779 eV per atom, from fcc Ce (space group Fm-3m), fcc Pd (space group Fm-3m) and rhombohedral Bi (space group R-3m).", "Magnetism: no moments survive from a start with parallel spins.", "Band gap (AM05): 0.21 eV, indirect, from H to a point near k = (0.19, 0, 0). The least direct gap is 0.27 eV, at a point near k = (0.76, 0, 0). Spin–orbit coupling, which is left out, may narrow or close this gap. In our tests on 266 insulators with bismuth, pooled over methods from PBE and r²SCAN to hybrids and G₀W₀, it took 0.45 eV off the gap in the median, and up to 1.7. Here k is in the reciprocal axes of the conventional cell."]}, "run_times": {"this_calculation": ["VASP, AM05 single point, 2 runs (20 atoms): 4.0 min (3×3×3 k-mesh, spin-polarised, light settings) and 6.1 min (4×4×4 k-mesh) on 32 vCPUs.", "The learned potential PET-OMat, finite-difference Hessian to precondition DFT's relaxation (20 atoms): 12 s on 4 vCPUs (AMD EPYC).", "VASP, AM05 relaxation (20 atoms, 3×3×3 k-mesh, 5 steps): 9.5 min on 32 vCPUs (AMD EPYC).", "VASP, AM05 single point with band energies (20 atoms, 4×4×4 k-mesh, bands at 49 k-points): 10 min on 32 vCPUs (Intel Xeon).", "Together these used 16 vCPU-hours."]}}